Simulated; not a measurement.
{"formula": "Ba2Bi2O5", "space_group": "P2_1/c", "property": "point defect", "of": {"defect": "F on O's site", "site": ["O", "4e", 0.3089, 0.7313, 0.961]}, "method": {"name": "HSE06 supercell at one k-point, with the atoms relaxed from where r²SCAN left them after a search in PBEsol, and corrected for its size, with r²SCAN's changes of energy in a larger supercell of 108 atoms", "program": "VASP 6.6.1, with our DFT code for the band gap and the permittivities, and pydefect 0.10.1 for the correction", "known_error": "Twenty donors' levels were 0.13 eV from measured ones on average, but the eight deeper than 0.1 eV were 0.3 off and the worst 1.2; those tests had no larger supercell and no relaxation in the hybrid."}, "notes": ["Only the nearest neighbours are listed, so longer bonds may be left out. An element's sites are numbered in the order in which the structure lists them.", "The remaining notes are on the crystal's structure and ground state.", "With spin–orbit coupling a gap in r²SCAN is usually too narrow, so it needn't be nearer the real one than the gap without."], "caution": "Some of these results are doubtful; see the notes after them.", "structure": {"cell": {"a": 7.415, "b": 7.543, "c": 6.167, "beta": 100.4}, "sites": [["Ba", "4e", 0.3664, 0.0759, 0.2243], ["Bi", "4e", 0.1293, 0.6199, 0.2298], ["O", "2a", 0, 0, 0], ["O", "4e", 0.3089, 0.7313, 0.961], ["O", "4e", 0.3138, 0.0874, 0.7567]], "relaxed_in": "r²SCAN", "starting_structure": "a calculated one from the Materials Project"}, "values": {"host_band_gap_eV": 3.01, "stable_charges": [1, 0, -1], "transition_levels": [{"charges": "+1/0", "above_valence_band_eV": 2.09, "below_conduction_band_eV": 0.91}, {"charges": "0/-1", "above_valence_band_eV": 2.25, "below_conduction_band_eV": 0.76}], "capture_of_a_carrier": {"charge_before": 0, "captures": "hole", "zero_phonon_line_eV": 2.09, "relaxation_energy_eV": 0.93, "mean_phonon_energy_meV": 42, "huang_rhys_factor": 22.0, "classical_barrier_to_nonradiative_capture_eV": 0.36, "emission_peak_if_radiative_eV": 1.16, "emission_width_at_300_K_eV": 0.57}}, "ground_state": {"method": "r²SCAN", "program": "our DFT code", "energy_above_hull_meV_per_atom": 0, "magnetic_order": "none"}, "notes_on_the_results": {"notes": ["Charges from +1 to −1 were calculated, in a supercell of 54 atoms whose images lie 9.7 Å apart. There, at one mean-value k-point, away from Γ, VASP relaxed 27 defect structures with PBEsol, and then, with r²SCAN, the best at each charge that the defect held. A relaxation stops, often at its first step in the second functional, once it is predicted to gain under 4 meV more in the first or 8 meV in the second, and that gain is counted. One that runs out of steps may have up to 50 meV left. The size correction (after Kumagai and Oba) uses a static permittivity of 16 to 69 by axis. Each of three sites of O had its own search through the charges. The numbers here are for the site O2, on which the defect costs least in r²SCAN, to within 0.05 eV, at a charge of −1.", "VASP then relaxed the perfect cell and four of the defect's structures in HSE06, on the same lattice. The perfect cell's atoms moved by up to 0.03 Å, which gained 0.07 eV, and the defect's structures were given the same moves beforehand. The valence-band top is the perfect cell's highest level, moved by r²SCAN's step from its k-point to the true top. The gap of 3.01 eV is HSE06's by our DFT code on r²SCAN's structure, plus the 0.07 eV by which relaxing widened it at the cell's k-point. These values leave out spin–orbit coupling, which narrows the ground state's gap by 0.12 eV.", "With r²SCAN, VASP also relaxed the states that are stable or nearly so in a larger supercell, of 108 atoms whose images lie 12.9 Å apart, and corrected them likewise. That changed their energies by 0.00 eV at +1, +0.02 eV at 0 and +0.03 eV at −1. HSE06 wasn't run in that cell, and its energies at those charges are given the same changes.", "As the Fermi level rises through the gap, the defect's charge goes from +1 to 0, then −1. (+1/0) lies 2.09 eV above the valence-band top and 0.91 eV below the conduction-band bottom. (0/−1) lies 2.25 eV above the valence-band top and 0.76 eV below the conduction-band bottom.", "Counting from the valence-band top, the study from r²SCAN's energies, in HSE06's gap of 2.94 eV on r²SCAN's structure, has (+1/0) at 1.87 eV; (0/−1) unsettled at 2.51 eV. That study's energy at a charge of 0 isn't plain r²SCAN's, whose self-interaction tends to spread a carrier. The trapped electron's energy is taken from its orbital, as calculated in the same structure without that carrier. Not all of that study's levels are settled.", "At a charge of +1, it has 2 Bi at 2.24 to 2.74 Å and 4 Ba at 2.82 to 3.11 Å, where O had 2 Bi at 2.08 to 2.45 Å and 4 Ba at 2.81 to 3.22 Å. At a charge of 0, with one unpaired electron and 58% of the atoms' spin on one Bi, it has 4 Ba at 2.69 to 3.00 Å, 2 Bi at 2.70 to 2.79 Å and 6 O at 2.93 to 3.19 Å, where O had 2 Bi at 2.08 to 2.45 Å, 2 Ba at 2.81 to 3.06 Å and 4 O at 2.96 to 3.10 Å, and lies 0.6 Å off the site. At a charge of −1, it has 4 Ba at 2.55 to 2.98 Å, 4 O at 2.84 to 3.10 Å and 2 Bi at 2.88 to 2.95 Å, where O had 2 Bi at 2.08 to 2.45 Å, 2 Ba at 2.81 to 3.06 Å and 2 O at 2.96 to 3.02 Å, and lies 0.8 Å off the site.", "The defect's own relaxation in HSE06 gained 0.01 eV at +1, 0.02 eV at 0 and 0.03 eV at −1. With self-interaction taken out, the study in r²SCAN traps an electron 1.06 eV from the conduction-band bottom, at a charge of 0. Methods can differ by half an eV or more on such a carrier, even on one structure.", "At a charge of 0 the defect can capture a hole from the valence-band top, which frees 2.09 eV. The atoms then move, by 4.2 amu^½ Å in mass-weighted distance, and give 0.93 eV to phonons, so the emission peaks at 1.16 eV. Of that relaxation, 0.28 eV is the correction for the cell's size, mostly for the ions' polarisation beyond it. The motion and its forces are only those within the cell. By the forces that set off that motion, the phonons' mean energy is 42 meV, and so the Huang–Rhys factor is 22. That makes the band 0.47 eV wide at half its height in the cold, and 0.57 eV at 300 K. The two states' parabolas cross 0.36 eV up, which is the classical barrier to capture without light. Any error in HSE06's gap passes into these energies. Stiff modes rule the phonons' mean energy, so the Huang–Rhys factor is a lower bound. In our one test, HSE06 put the emission of C in GaN 0.6 eV too low.", "The levels on the other sites are only for information, and are from r²SCAN's energies in the first supercell, counted from HSE06's valence-band top. On O1 it costs 0.72 eV less in mid-gap, and has (+1/−1) at 2.58 eV. On O3 it costs 0.42 eV less in mid-gap, and has (+1/0) at 2.60 eV; (0/−1) unsettled at 2.63 eV.", "The charge 0 is stable by only 0.08 eV, which is within this method's error, so it may not be stable at all. In such a compound of Bi, HSE06's gap may be too wide as well as too narrow, and the levels' depths err with it.", "The remaining notes are on the crystal's structure and ground state.", "Learned potentials relaxed some other structures of this formula and put them higher, and DFT didn't calculate them, so one may still be lower.", "Without spin–orbit coupling, a wide gap in r²SCAN of an oxide of Bi is typically within about 10% of the measured edge of absorption."]}, "run_times": {"this_property": ["Our DFT code, r²SCAN single point (18 atoms, 36 k-points): 12 s on 4 vCPUs (AMD EPYC).", "Our DFT code, HSE06 single point with band energies (18 atoms, 36 k-points, bands at 6 k-points): 2.6 min on 16 vCPUs (AMD EPYC).", "Our DFT code, r²SCAN single point with band energies (18 atoms, 60 k-points, bands at 4 k-points): 21 s on 4 vCPUs (AMD EPYC).", "Our DFT code, r²SCAN DFPT Γ-point phonons, permittivity and Born charges with their ground state (18 atoms, 48 k-points, further k-points of its own for the field's response): 74 s on 16 vCPUs (AMD EPYC).", "Our DFT code, r²SCAN DFPT Γ-point phonons with their ground state (18 atoms, 160 k-points): 1.9 min on 16 vCPUs (AMD EPYC).", "pydefect, finite-size charge corrections, 39 runs: 2 to 4 s each on 4 vCPUs (AMD EPYC), summing to 1.9 min.", "Its runs, timed or not, include those on the perfect crystal, and the semilocal search for the defect's structures."]}}